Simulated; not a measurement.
{"formula": "La3Ag2Ga", "space_group": "P-3m1", "property": "magnetic ordering temperature, exchange couplings and magnons", "method": {"name": "r²SCAN linear response, with a classical Monte Carlo", "program": "The DFT code and UppASD 6.0.2"}, "notes": ["The spins are turned slightly, with all the electrons free to relax, and the energy is mapped on E = −Σ J e·e over pairs of unit vectors, so a positive J favours parallel spins.", "The model leaves out anisotropy, which can hold a collinear order against a small gain.", "The Curie–Weiss temperature is much rougher than an ordering temperature, and can have the wrong sign where couplings compete.", "A coupling's neighbours are the number of such pairs that an atom of its first site has, on average.", "An element's sites are numbered as they come in the structure."], "caution": "Some of these results are doubtful; see the notes after them.", "structure": {"cell": {"a": 5.38, "c": 13.201}, "sites": [["La", "2c", 0, 0, 0.2477], ["La", "2d", "1/3", "2/3", 0.0834], ["La", "2d", "1/3", "2/3", 0.5868], ["Ag", "1a", 0, 0, 0], ["Ag", "1b", 0, 0, 0.5], ["Ag", "2d", "1/3", "2/3", 0.3362], ["Ga", "2d", "1/3", "2/3", 0.8341]], "relaxed_in": "r²SCAN", "starting_structure": "a calculated one from the Alexandria database"}, "values": {"curie_temperature_K": null, "mean_field_temperature_K": null, "curie_weiss_temperature_K": 45, "model_keeps_the_order": false, "magnon_bandwidth_meV": null, "mean_spins_with_what_they_induce_μB": {"La1": 0.2, "La2": 0.24}, "chief_couplings": [{"pair": "La1–La2", "distance_Å": 3.79, "neighbours": 3, "J_meV": 1.87}, {"pair": "La1–La2", "distance_Å": 6.58, "neighbours": 3, "J_meV": -0.22}, {"pair": "La1–La2", "distance_Å": 7.6, "neighbours": 3, "J_meV": 0.29}, {"pair": "La1–La2", "distance_Å": 9.36, "neighbours": 3, "J_meV": -0.06}, {"pair": "La2–La2", "distance_Å": 3.81, "neighbours": 3, "J_meV": 2.65}, {"pair": "La2–La2", "distance_Å": 5.38, "neighbours": 6, "J_meV": 0.09}, {"pair": "La2–La2", "distance_Å": 6.59, "neighbours": 3, "J_meV": -0.26}, {"pair": "La1–La1", "distance_Å": 5.38, "neighbours": 6, "J_meV": 0.09}]}, "ground_state": {"method": "r²SCAN", "program": "dft", "energy_above_hull_meV_per_atom": 19, "magnetic_order": "ferromagnetic", "kind_of_order_is_decided_in_this_method": false}, "notes_on_the_results": {"notes": ["No d or f shell in it has a moment of over 0.25 μB, so the model takes the atoms with the largest moments for its spins. Such moments needn't act as rigid spins, so its temperatures may be far off.", "In this calculation it is a metal.", "All of one atom's couplings add up to: La1 +6.94, La2 +15.2 meV. The model fades them out between 12 and 24 Å, and each sum is of the faded ones, though the chief couplings are given whole.", "Cooled in UppASD, the model ends in another collinear order, 0.21 meV per spin below this order. That gain is 3.6% of the cooled state's energy. In that state the La1–La2 pairs at 9.36 Å that are parallel in this order have a mean cosine of −1.00, and the La1–La2 pairs at 12.06 Å that are parallel in this order have a mean cosine of −1.00.", "In a classical Monte Carlo (UppASD) the cooled state orders at 33 K, against 49 K in mean field. Since that state isn't the collinear order that was calculated, neither of its temperatures is given as a value. Moments this small change their size as they turn, which the model leaves out, so the temperatures may be wrong by a factor of two or more.", "The response is on a k-mesh of 243 points, with a smearing of 0.1 eV.", "A metal's distant couplings converge slowly. In our test on 142 metals of up to 16 atoms, by the force theorem, a k-mesh 1.5 times as fine, with the couplings faded out by 36 Å, changed the mean-field temperature by a median 1%. It changed those stiffnesses and magnon speeds that we would give as values by a median 3%, and one in ten by over 14%, and it reversed the order's stability against small turns in 9 of the metals.", "The remaining notes are on the crystal's structure and ground state.", "The magnetic order is undecided, since the lowest states are too close to rank with confidence. DFT often gives a metal weak moments that the real one lacks, so this one's may not be real."]}, "run_times": {"this_property": ["r²SCAN single point (12 atoms, 50 k-points, spin-polarised, light settings): 19 s on 4 vCPUs (Intel Xeon).", "r²SCAN single point with exchange couplings (12 atoms, 243 k-points, spin-polarised): 12 min on 16 vCPUs (Intel Xeon).", "UppASD, classical Heisenberg Monte Carlo temperature scan with the model's ground state (4 spins and 1,367 couplings per cell, supercells of some thousands of spins): 12 min on 2 vCPUs (AMD EPYC).", "Together these used 3.6 vCPU-hours."]}}